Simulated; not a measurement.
{"formula": "W", "space_group": "Im-3m", "property": "sound speeds, the Debye temperature, and rough estimates of the thermal conductivity", "method": {"name": "Christoffel's equation for sound, starting from the crystal as relaxed in r²SCAN+D3", "program": "dft", "run_in": "r²SCAN+D3", "by_quantity": ["Debye temperature, longitudinal speed of sound, transverse speed of sound: r²SCAN+D3, from the elastic constants"], "in_general": "The elastic constants, from strained cells in the ground state's own method, give the speeds and the Debye temperature. Cahill's model gives the conductivity of a glass, and Slack's formula a rough one for the crystal, with no scattering calculated and the anharmonicity guessed from Poisson's ratio. In our test on 51 measured crystals, with r²SCAN's elastic constants, Slack's was typically off by a factor of 2.6, either way. The ground state's own program gives the stresses. Our own scripts fit the elastic constants to them, and apply the published formulas."}, "values": {"longitudinal_sound_speed_of_a_polycrystal_in_km/s": 5.33, "shear_sound_speed_of_a_polycrystal_in_km/s": 2.94, "Debye_mean_of_the_sound_speeds_in_km/s": 3.27, "highest_sound_speed_in_any_direction_in_km/s": 5.42, "lowest_sound_speed_in_any_direction_in_km/s": 2.86, "acoustic_impedance_of_a_polycrystal_in_MRayl": 103.4, "Debye_temperature_from_the_elastic_constants_in_K": 389, "least_lattice_thermal_conductivity_at_300_K_by_Cahill's_model_in_W/(m_K)": 0.89, "lattice_thermal_conductivity_at_300_K_by_Slack's_formula_in_W/(m_K)": null}, "structure": {"cell": {"a": 3.158}, "sites": [["W", "2a", 0, 0, 0]], "relaxed_in": "r²SCAN+D3", "starting_structure": "a measured one from the Crystallography Open Database"}, "notes_on_the_results": {"notes": ["Sound, from the elastic constants by the DFT code's r²SCAN+D3: in a polycrystal 5.33 km/s lengthwise and 2.94 in shear, from a bulk modulus of 329 GPa, a shear modulus of 167 GPa and a density of 19.39 g/cm³. Its acoustic impedance is 103.4 MRayl.", "The three waves' speeds in km/s are 5.42, 2.86 and 2.86 along a. Over all directions they range from 2.86 to 5.42.", "Debye temperature: 389 K, from a mean speed of 3.27 km/s, which is over the single crystal's directions and weights the slowest waves most.", "Cahill's model gives 0.89 W/(m K) at 300 K for the conductivity that its lattice would have as a glass, which is roughly the least that it could have.", "In r²SCAN+D3 it is a metal, whose electrons carry and scatter heat, so Slack's estimate is left out."]}, "run_times": {"this_calculation": ["r²SCAN+D3 relaxation in a fixed cell for the elastic constants, 2 runs (1 atom, 30×30×30 k-mesh, 1 step): 6 to 10 s each on 16 vCPUs."]}}